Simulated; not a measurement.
{"formula": "Ba3ZnON2", "space_group": "P4/mmm", "property": "point defect", "of": {"defect": "interstitial H"}, "method": {"name": "HSE06 supercell at one k-point, with the atoms held where r²SCAN left them after a search in PBEsol, and corrected for its size", "program": "VASP 6.6.1, with our DFT code for the band gap and the permittivities, and pydefect 0.10.1 for the correction", "known_error": "Hydrogen's levels were 0.09 eV from measured ones on average in eight semiconductors."}, "notes": ["Charges from +1 to −1 were calculated, in a supercell of 56 atoms whose images lie 11.6 Å apart. There, at one mean-value k-point, away from Γ, VASP relaxed eleven defect structures with PBEsol, and then, with r²SCAN, the best at each charge that the defect held. A relaxation stops, often at its first step in the second functional, once it is predicted to gain under 4 meV more in the first or 8 meV in the second, and that gain is counted. One that runs out of steps may have up to 50 meV left. The size correction (after Kumagai and Oba) uses a static permittivity of 53 to 56 by axis.", "Only its likeliest places were calculated, so a lower one may have been missed. Only the nearest neighbours are listed, so longer bonds may be left out.", "A shallow level's depth isn't the hybrid's own, since the model takes its mass and permittivity from the study in r²SCAN."], "structure": {"cell": {"a": 4.107, "c": 9.167}, "sites": [["Ba", "1a", 0, 0, 0], ["Ba", "2h", 0.5, 0.5, 0.2818], ["Zn", "1b", 0, 0, 0.5], ["O", "1c", 0.5, 0.5, 0], ["N", "2g", 0, 0, 0.3011]], "relaxed_in": "r²SCAN", "starting_structure": "a calculated one from the Materials Project"}, "values": {"host_band_gap_eV": 1.29, "stable_charges": [1, 0], "transition_levels": [{"charges": "+1/0", "above_valence_band_eV": 1.29, "below_conduction_band_eV": 0.0, "kind": "shallow donor"}]}, "ground_state": {"method": "r²SCAN", "program": "our DFT code", "energy_above_hull_meV_per_atom": 9, "magnetic_order": "none"}, "notes_on_the_results": {"notes": ["VASP then ran HSE06 on two of the defect's structures and on the perfect cell, with the atoms held. Those are the states that were stable in r²SCAN or might become so, and the hybrid hasn't tested any other charge. The valence-band top is the perfect cell's highest level, moved by r²SCAN's step from its k-point to the true top, and the gap of 1.3 eV is HSE06's by our DFT code.", "As the Fermi level rises through the gap, the defect's charge goes from +1 to 0. (+1/0) is shallow: no deeper state of its electron was found, and a hydrogen-like model with a calculated band mass of 0.57 free-electron masses binds it by under 0.01 eV. No negative state was found to be stable in the gap (though the crossing (+1/−1) lies only 0.05 eV inside the conduction band).", "Counting from the valence-band top, the study from r²SCAN's energies, in the same gap, has (+1/−1) at 1.25 eV.", "At a charge of +1, it has 1 N at 1.03 Å.", "The remaining notes are on the crystal's structure and ground state.", "At its size, the gap in r²SCAN is typically 20 to 40% too narrow, by our tests, and can be under half the real one."]}, "run_times": {"this_property": ["Our DFT code, r²SCAN single point (7 atoms, 64 k-points): 7 s on 4 vCPUs (Intel Xeon).", "Our DFT code, HSE06 single point with band energies (7 atoms, 147 k-points, bands at 2 k-points): 57 s on 16 vCPUs (Intel Xeon).", "Our DFT code, r²SCAN single point with band energies (7 atoms, 128 k-points, bands at 4 k-points): 9 s on 4 vCPUs (Intel Xeon).", "Our DFT code, r²SCAN DFPT Γ-point phonons, permittivity and Born charges with their ground state (7 atoms, 256 k-points, further k-points of its own for the field's response): 50 s on 16 vCPUs (AMD EPYC).", "Our DFT code, r²SCAN DFPT Γ-point phonons with their ground state (7 atoms, 968 k-points): 51 s on 16 vCPUs (AMD EPYC).", "pydefect, finite-size charge corrections, 13 runs: 1 to 3 s each on 4 vCPUs, summing to 25 s.", "Its runs, timed or not, include those on the perfect crystal, and the semilocal search for the defect's structures."]}}